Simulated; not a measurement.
{"formula": "Mg3CdTe4", "space_group": "P-43m", "property": "a dopant's or impurity's charge states, levels and formation energy", "of": {"defect": "Ge on Mg's site"}, "series": ["Guests on Mg's site in Mg3CdTe4 (P-43m)", "Ge on Mg's site in different crystals"], "results": {"r²SCAN+rVV10": {"method": {"name": "r²SCAN+rVV10 supercell at one k-point, searched from several starting structures in PBEsol, corrected for its size, and set against HSE06's band edges, with the energies of the states that are stable or nearly so from a larger supercell of 96 atoms", "program": "VASP 6.6.1 for the supercells and the alignment of the band edges, and our DFT code for the host's permittivities, gap in HSE06 and competing phases, with our own scripts for the search, the relaxations and the size correction", "known_error": "As it's run here, against 16 measured levels of s and p elements on a site (12 in Si or Ge), this method was 0.09 eV off on average, or 7% of the gap (34% at worst), where guessing mid-gap is 31% off. That passed our mark. It gave no value for 2 more. The tests of the method as it's run here weren't blind: the calculation, and our rules for which values count, were refined after results on those cases had been seen, though nothing was fitted to them. Formation energies were checked only for 8 interstitial 3d metals in Si, and were 0.43 eV (16%) from measured ones on average, and mostly too low.", "formation_energies": "They are VASP's, all raised by 0.02 eV, which is our DFT code's difference from it on single points at a charge of 0, each with its own elements. That is because VASP's PAW files here are lighter."}, "values": {"host_band_gap_in_HSE06_eV": 2.75, "stable_charges": [2, 1, 0], "transition_levels": [{"charges": "+2/+1", "above_valence_band_eV": 0.68, "below_conduction_band_eV": 2.07}, {"charges": "+1/0", "above_valence_band_eV": 1.14, "below_conduction_band_eV": 1.62}], "formation_energy_with_fermi_level_at_valence_band_top_eV": {"+2": -0.86, "+1": -0.18, "0": 0.96, "-1": 3.83, "-2": 7.03}, "formation_energy_with_fermi_level_in_mid_gap_eV": 0.96, "growth_for_these_energies": {"favours_the_defect": "most", "chemical_potentials_from_elements_at_0_K_eV": {"Ge": 0.0, "Mg": -1.92}, "in_equilibrium_with": ["solid GeTe from Alexandria", "solid MgTe from the Materials Project"]}, "unpaired_electrons": {"+2": 0, "+1": 1, "0": 0}, "capture_of_a_carrier": {"charge_before": 1, "captures": "electron", "zero_phonon_line_eV": 1.62, "relaxation_energy_eV": 0.35, "mean_phonon_energy_meV": 20, "huang_rhys_factor": 17.8, "classical_barrier_to_nonradiative_capture_eV": 1.14, "emission_peak_if_radiative_eV": 1.27, "emission_width_at_300_K_eV": 0.32}, "further_charges_may_be_stable": true}, "bader_charges": {"method": "Bader's partition of r²SCAN+rVV10's density in our DFT code, on VASP's structures and spins, in units of e. They are usually much smaller than formal charges.", "by_the_cell's_charge": {"+2": {"guest": 0.53, "atom_that_it_replaces": 1.6, "nearest_neighbours": [{"element": "Te", "count": 4, "mean_charge": -0.8, "in_the_perfect_crystal": -1.36}]}, "+1": {"guest": 0.5, "atom_that_it_replaces": 1.6, "nearest_neighbours": [{"element": "Te", "count": 4, "mean_charge": -0.94, "in_the_perfect_crystal": -1.36}]}, "0": {"guest": 0.5, "atom_that_it_replaces": 1.6, "nearest_neighbours": [{"element": "Te", "count": 4, "mean_charge": -1.08, "in_the_perfect_crystal": -1.36}]}}}, "second_code": {"method": "Our DFT code repeated the stable states in r²SCAN+rVV10 as single points on VASP's structures and spins, with its own PAW files and its own energies of the elements. It then searched each for a lower electronic state, with the spin free and the atoms held. The structures, the band edges, any change in a larger supercell and any hydrogen-like estimate are taken from the first calculation, so those aren't checked.", "levels_above_valence_band": {"(+2/+1)": {"VASP_eV": 0.68, "dft_eV": 0.7, "difference_as_percent_of_the_gap": 0.8}, "(+1/0)": {"VASP_eV": 1.14, "dft_eV": 1.15, "difference_as_percent_of_the_gap": 0.7}}, "formation_energy_from_the_elements_in_mid_gap": {"VASP_eV": 2.86, "dft_eV": 2.88, "difference_as_percent": 0.6}, "search_by_charge": {"+2": "It found no state more than 0.05 eV lower.", "+1": "It found no state more than 0.05 eV lower.", "0": "It found no state more than 0.05 eV lower."}}, "g0w0": {"method": "Our DFT code ran G₀W₀ from r²SCAN, without spin–orbit coupling, on the host's own cell, with a k-mesh of 3×3×3, and on the defect's closed shells, with the supercell's 48 sites and one k-point. A closed shell's quasiparticle gives the level with the atoms held, and our own code corrects that for the cell's size, taking its charge as a point. VASP's energy of the relaxation that follows is added where an electron leaves, and subtracted where one arrives. A level that takes several electrons at once is the mean of its steps. These levels weren't converged in the cell's size or checked against measurements, and a d or f level can depend strongly on the functional from which G₀W₀ starts.", "host's_gap_eV": 3.29, "levels": {"(+2/+1)": {"r²SCAN+rVV10's_level_as_percent_of_HSE06's_gap": 25, "G₀W₀'s_level_above_its_valence_band_eV": 1.02, "as_percent_of_its_gap": 31, "steps": [{"from_charge": 2, "to_charge": 1, "G₀W₀'s_level_with_the_atoms_held_eV": 1.4, "r²SCAN+rVV10's_relaxation_energy_eV": 0.37, "change_in_a_larger_supercell_eV": -0.01}]}, "(+1/0)": {"r²SCAN+rVV10's_level_as_percent_of_HSE06's_gap": 41, "G₀W₀'s_level_above_its_valence_band_eV": 1.37, "as_percent_of_its_gap": 42, "steps": [{"from_charge": 0, "to_charge": 1, "G₀W₀'s_level_with_the_atoms_held_eV": 1.11, "r²SCAN+rVV10's_relaxation_energy_eV": 0.27}]}}}}, "HSE06": {"method": {"name": "HSE06 supercell at one k-point, with the atoms relaxed from where r²SCAN+rVV10 left them after a search in PBEsol, and corrected for its size, with r²SCAN+rVV10's changes of energy in a larger supercell of 96 atoms", "program": "Our DFT code, after the semilocal runs in VASP 6.6.1, with our own scripts for the search, the relaxations and the size correction", "known_error": "As it's run here, against 18 measured levels of s and p elements on a site (13 in Si or Ge), this method was 0.08 eV off on average, or 9% of the gap (36% at worst), and mostly too high, where guessing mid-gap is 32% off. That passed our mark. The tests of the method as it's run here weren't blind: the calculation, and our rules for which values count, were refined after results on those cases had been seen, though nothing was fitted to them."}, "values": {"host_band_gap_eV": 2.75, "stable_charges": [2, 1, 0], "transition_levels": [{"charges": "+2/+1", "above_valence_band_eV": 0.76, "below_conduction_band_eV": 2.0}, {"charges": "+1/0", "above_valence_band_eV": 1.1, "below_conduction_band_eV": 1.66}], "capture_of_a_carrier": {"charge_before": 1, "captures": "electron", "zero_phonon_line_eV": 1.66, "relaxation_energy_eV": 0.35, "mean_phonon_energy_meV": 20, "huang_rhys_factor": 18.0, "classical_barrier_to_nonradiative_capture_eV": 1.2, "emission_peak_if_radiative_eV": 1.3, "emission_width_at_300_K_eV": 0.33}, "further_charges_may_be_stable": true}}, "DD-RSH-CAM": {"method": {"name": "DD-RSH-CAM supercell at one k-point, with the atoms relaxed from where r²SCAN+rVV10 left them after a search in PBEsol, and corrected for its size, with r²SCAN+rVV10's changes of energy in a larger supercell of 96 atoms", "program": "Our DFT code, after the semilocal runs in VASP 6.6.1, with our own scripts for the search, the relaxations and the size correction", "known_error": "As it's run here, against 16 measured levels of s and p elements on a site (13 in Si or Ge), this method was 0.10 eV off on average, or 10% of the gap (42% at worst), and mostly too high, where guessing mid-gap is 31% off. That passed our mark. It gave no value for 2 more. The tests of the method as it's run here weren't blind: the calculation, and our rules for which values count, were refined after results on those cases had been seen, though nothing was fitted to them."}, "values": {"host_band_gap_eV": 3.36, "stable_charges": [2, 1, 0, -1], "transition_levels": [{"charges": "+2/+1", "above_valence_band_eV": 1.12, "below_conduction_band_eV": 2.24}, {"charges": "+1/0", "above_valence_band_eV": 1.44, "below_conduction_band_eV": 1.91}, {"charges": "0/-1", "above_valence_band_eV": 3.24, "below_conduction_band_eV": 0.12}], "capture_of_a_carrier": {"charge_before": 1, "captures": "electron", "zero_phonon_line_eV": 1.91, "relaxation_energy_eV": 0.37, "mean_phonon_energy_meV": 20, "huang_rhys_factor": 19.1, "classical_barrier_to_nonradiative_capture_eV": 1.59, "emission_peak_if_radiative_eV": 1.54, "emission_width_at_300_K_eV": 0.33}, "further_charges_may_be_stable": true}}}, "agreement": "The functionals r²SCAN+rVV10, HSE06 and DD-RSH-CAM agree that this defect can turn positive (a donor level), but not on whether it can also turn negative (an acceptor level): in r²SCAN+rVV10 and HSE06 it is stable at a charge of +2, +1 and 0; in DD-RSH-CAM at +2, +1, 0 and −1. A level counts here however deep it is, and needn't dope the crystal. Further charges may be stable in each. Of the levels that can be compared, (+2/+1) differs most: r²SCAN+rVV10, HSE06 and DD-RSH-CAM put it 25%, 28% and 33% of the way up their gaps, and differ by 8% of the gap. These results aren't independent: the hybrids start from r²SCAN+rVV10's structures and spins, or from each other's, and try no other charge, and r²SCAN+rVV10 takes HSE06's band edges.", "formation_energy_from_the_elements_in_mid_gap": {"about": "The guest comes from its element at 0 K, and any atom that it replaces returns to its own, so no compound limits their chemical potentials. The Fermi level is in the middle of HSE06's gap, and each method has its own lowest charge there. The elements have r²SCAN's structures and magnetic orders in each method, but for weak moments and moves worth under 0.05 eV, and any change that r²SCAN found in a larger supercell is added in each. Unless it's noted otherwise, the r²SCAN and rev-vdW-DF2 values are VASP's, shifted by our DFT code's difference from it on single points in r²SCAN. The HSE06 value comes from the same code and supercells as its levels, with no dispersion forces. The rev-vdW-DF2 value comes from single points in VASP on r²SCAN's structures and spins, at each charge within 0.5 eV of the lowest in r²SCAN. HSE06's and rev-vdW-DF2's formation energies haven't been checked against measurements.", "r²SCAN+rVV10": {"program": "VASP, shifted towards our DFT code", "charge": 0, "energy_eV": 2.88}, "HSE06": {"program": "our DFT code", "charge": 0, "energy_eV": 2.79, "by_charge_with_fermi_level_at_valence_band_top_eV": {"+2": 0.93, "+1": 1.69, "0": 2.79}}, "rev-vdW-DF2": {"program": "VASP, shifted towards our DFT code", "charge": 0, "energy_eV": 2.37}, "agreement": {"on_the_sign": "they agree", "spread_eV": 0.51, "spread_as_percent_of_the_mean_size": 19}}, "explaining_quantities": {"about": "These are for the first supercell, and the charges that came out stable, except those whose energy is only an estimate. Each functional relaxes from the last one's structure, and stops once it's predicted to gain under 8 meV more (16 in r²SCAN, after its first step), so distances may be a few hundredths of an Å off its own minimum, or still the last one's. One k-point can split bonds that should be equal, by as much as 6% for a soft centre in a narrow gap, and so a splitting of that size doesn't show a real distortion. A guest's move off its site may be false too. Orbitals are Kohn–Sham ones at the supercell's one k-point, which misses the band edges, and count from that functional's own valence-band top with no correction for the cell's charge, so they aren't transition levels. The nearest atoms needn't all be bonded.", "host_band_edges_on_r²SCAN+rVV10's_structure_with_the_mean_potentials_aligned": {"r²SCAN+rVV10": {"valence_band_top_eV": 0.0, "conduction_band_bottom_eV": 2.4}, "HSE06": {"valence_band_top_eV": -0.29, "conduction_band_bottom_eV": 2.46}}, "host_static_permittivity_in_r²SCAN_principal_values": [7.9, 7.9, 7.9], "r²SCAN+rVV10": {"moments_and_shares": "within VASP's atomic spheres", "nearest_atoms_of_the_replaced_atom_Å": {"Te": [2.79, 2.78, 2.79, 2.79]}, "by_charge": {"+2": {"no_atom_moved_in_this_functional": true, "nearest_atoms_Å": {"Te": [2.64, 2.65, 2.65, 2.65]}, "guest_off_its_site_Å": 0.01, "largest_move_of_a_host_atom_Å": 0.15, "the_cell's_moment_μB": 0, "highest_filled_orbital": {"eV": -0.37, "percent_on_the_guest": 0}, "lowest_empty_orbital": {"eV": 1.02, "percent_on_the_guest": 28}}, "+1": {"no_atom_moved_in_this_functional": true, "nearest_atoms_Å": {"Te": [2.76, 2.76, 2.76, 2.77]}, "guest_off_its_site_Å": 0.02, "largest_move_of_a_host_atom_Å": 0.07, "the_cell's_moment_μB": 1, "moment_on_the_guest_μB": 0.13, "highest_filled_orbital": {"eV": 0.74, "percent_on_the_guest": 25}, "lowest_empty_orbital": {"eV": 1.15, "percent_on_the_guest": 26}}, "0": {"no_atom_moved_in_this_functional": true, "nearest_atoms_Å": {"Te": [2.87, 2.87, 2.88, 2.88]}, "guest_off_its_site_Å": 0.01, "largest_move_of_a_host_atom_Å": 0.1, "the_cell's_moment_μB": 0, "highest_filled_orbital": {"eV": 0.95, "percent_on_the_guest": 23}, "lowest_empty_orbital": {"eV": 2.99, "percent_on_the_guest": 19}}}}, "HSE06": {"moments_and_shares": "Hirshfeld's and Voronoi's, in our DFT code", "nearest_atoms_of_the_replaced_atom_Å": {"Te": [2.79, 2.78, 2.79, 2.79]}, "by_charge": {"+2": {"nearest_atoms_Å": {"Te": [2.62, 2.62, 2.63, 2.63]}, "guest_off_its_site_Å": 0.02, "largest_move_of_a_host_atom_Å": 0.17, "the_cell's_moment_μB": 0, "highest_filled_orbital": {"eV": -0.39, "percent_on_the_guest": 0}, "lowest_empty_orbital": {"eV": 1.62, "percent_on_the_guest": 18}}, "+1": {"no_atom_moved_in_this_functional": true, "nearest_atoms_Å": {"Te": [2.76, 2.76, 2.76, 2.77]}, "guest_off_its_site_Å": 0.02, "largest_move_of_a_host_atom_Å": 0.07, "the_cell's_moment_μB": 1, "moment_on_the_guest_μB": 0.13, "highest_filled_orbital": {"eV": 0.87, "percent_on_the_guest": 16}, "lowest_empty_orbital": {"eV": 1.56, "percent_on_the_guest": 17}}, "0": {"nearest_atoms_Å": {"Te": [2.89, 2.89, 2.9, 2.9]}, "guest_off_its_site_Å": 0.01, "largest_move_of_a_host_atom_Å": 0.12, "the_cell's_moment_μB": 0, "highest_filled_orbital": {"eV": 0.98, "percent_on_the_guest": 14}, "lowest_empty_orbital": {"eV": 3.44, "percent_on_the_guest": 20}}}}, "DD-RSH-CAM": {"moments_and_shares": "Hirshfeld's and Voronoi's, in our DFT code", "nearest_atoms_of_the_replaced_atom_Å": {"Te": [2.78, 2.78, 2.78, 2.78]}, "by_charge": {"+2": {"nearest_atoms_Å": {"Te": [2.61, 2.61, 2.62, 2.62]}, "guest_off_its_site_Å": 0.02, "largest_move_of_a_host_atom_Å": 0.18, "the_cell's_moment_μB": 0, "highest_filled_orbital": {"eV": -0.4, "percent_on_the_guest": 0}, "lowest_empty_orbital": {"eV": 2.24, "percent_on_the_guest": 18}}, "+1": {"no_atom_moved_in_this_functional": true, "nearest_atoms_Å": {"Te": [2.76, 2.76, 2.76, 2.76]}, "guest_off_its_site_Å": 0.02, "largest_move_of_a_host_atom_Å": 0.07, "the_cell's_moment_μB": 1, "moment_on_the_guest_μB": 0.14, "highest_filled_orbital": {"eV": 0.97, "percent_on_the_guest": 17}, "lowest_empty_orbital": {"eV": 2.15, "percent_on_the_guest": 17}}, "0": {"nearest_atoms_Å": {"Te": [2.89, 2.9, 2.9, 2.9]}, "guest_off_its_site_Å": 0.01, "largest_move_of_a_host_atom_Å": 0.13, "the_cell's_moment_μB": 0, "highest_filled_orbital": {"eV": 1.07, "percent_on_the_guest": 15}, "lowest_empty_orbital": {"eV": 4.03, "percent_on_the_guest": 23}}, "-1": {"nearest_atoms_Å": {"Te": [2.87, 2.88, 2.89], "Mg": [3.4, 3.42]}, "guest_off_its_site_Å": 1.31, "largest_move_of_a_host_atom_Å": 0.3, "the_cell's_moment_μB": 1, "moment_on_the_guest_μB": 0.55, "highest_filled_orbital": {"eV": 2.02, "percent_on_the_guest": 46}, "lowest_empty_orbital": {"eV": 3.89, "percent_on_the_guest": 40}}}}}, "structure": {"host": {"relaxed_in": "r²SCAN+rVV10", "relaxed_by": "our DFT code", "cell": {"a": 6.458}, "sites": [["Mg", "3c", 0, 0.5, 0.5], ["Cd", "1a", 0, 0, 0], ["Te", "4e", 0.2529, 0.2529, 0.2529]], "starting_structure": "an ordered model of a disordered alloy, made by putting other elements into a structure from the Materials Project or the Crystallography Open Database and relaxing it with the learned potential PET-OMat"}, "defect_in_r²SCAN+rVV10": {"supercell_vectors_Å": [[6.458, -6.458, 6.458], [6.458, -6.458, -6.458], [6.458, 12.917, 0.0]], "the_16_nearest_atoms_from_the_guest_by_charge_Å": {"+2": [["Te", -1.53, -1.52, 1.52], ["Te", 1.54, 1.53, 1.52], ["Te", -1.53, 1.53, -1.52], ["Te", 1.53, -1.53, -1.53], ["Mg", -3.23, -0.1, -3.22], ["Mg", 3.23, 0.1, -3.22], ["Mg", 3.23, -3.25, 0.08], ["Mg", 3.25, -0.07, 3.23], ["Mg", -3.26, 0.07, 3.23], ["Mg", -3.25, -3.24, -0.09], ["Mg", -3.24, 3.25, 0.08], ["Mg", 3.26, 3.24, -0.1], ["Cd", -0.09, 3.27, 3.24], ["Cd", 0.12, 3.26, -3.25], ["Cd", -0.12, -3.26, -3.25], ["Cd", 0.09, -3.28, 3.24]], "+1": [["Te", -1.59, -1.6, 1.59], ["Te", -1.61, 1.59, -1.58], ["Te", 1.62, 1.57, 1.59], ["Te", 1.61, -1.6, -1.58], ["Mg", -3.23, -0.07, -3.21], ["Mg", 3.24, 0.03, -3.21], ["Mg", -3.24, 0.02, 3.24], ["Mg", -3.22, -3.25, -0.03], ["Mg", 3.27, 3.21, -0.03], ["Cd", 0.08, 3.24, -3.24], ["Cd", -0.04, 3.23, 3.25], ["Mg", -3.25, 3.24, 0.05], ["Mg", 3.26, -0.06, 3.24], ["Mg", 3.24, -3.25, 0.06], ["Cd", -0.05, -3.27, -3.23], ["Cd", 0.06, -3.28, 3.24]], "0": [["Te", 1.67, -1.64, -1.66], ["Te", -1.67, 1.64, -1.67], ["Te", -1.69, -1.66, 1.63], ["Te", 1.7, 1.64, 1.64], ["Cd", 0.0, 3.23, 3.24], ["Mg", -3.25, 3.22, -0.01], ["Mg", -3.24, -0.01, 3.24], ["Mg", 3.24, -3.24, -0.01], ["Cd", 0.01, -3.26, 3.23], ["Mg", -3.24, -0.02, -3.25], ["Mg", 3.25, -0.01, 3.25], ["Mg", 3.25, -0.01, -3.25], ["Mg", 3.26, 3.24, -0.01], ["Cd", 0.02, 3.25, -3.26], ["Mg", -3.25, -3.27, -0.01], ["Cd", 0.0, -3.27, -3.26]]}}}, "notes": {"on all the methods": ["Charges from +2 to −3 were calculated, in a supercell of 48 atoms whose images lie 11.2 Å apart. There, at one mean-value k-point, away from Γ, VASP relaxed 51 defect structures with PBEsol, and then, with r²SCAN+rVV10, the best at each charge that the defect held. A relaxation stops, often at its first step in the second functional, once it is predicted to gain under 4 meV more in the first or 8 meV in the second (16 after its first step), and that gain is counted. One that runs out of steps may have up to 50 meV left. The size correction (after Kumagai and Oba) uses a static permittivity of 7.9. Of the structures in PBEsol, 16 began from random distortions, at charges of +2, +1, 0 and −1. Where PBEsol left other forms near the best there, the lowest few were relaxed in r²SCAN+rVV10 too. Last, eight in PBEsol began from the best structure of a nearby charge. That stage found no clearly lower state that is counted.", "The search was cut short on the side of more negative charges, so one that isn't counted may be stable near the conduction band.", "Only the nearest neighbours are listed, so longer bonds may be left out.", "Every value leaves out spin–orbit coupling, which in r²SCAN+rVV10 narrows the host's gap by 0.26 eV (11%).", "The host was relaxed with its symmetry kept. On a coarser k-mesh that both codes took, VASP's gap with the supercell's PAW files differs from our DFT code's in HSE06 by −0.081 eV (−3.0%), and in DD-RSH-CAM by −0.085 eV (−2.5%). The conduction-band bottom is set by our DFT code's gap, so depths below it from VASP's cells would change by as much against VASP's own.", "DD-RSH-CAM's share of exact exchange comes from the electronic permittivity in r²SCAN, and wasn't made self-consistent. Fitted to the screening in the random-phase approximation on r²SCAN's bands, its inverse range is 1.11 Å⁻¹.", "The search can still miss a lower structure. In 91 settled defects of a random sample, twelve further random starting structures at each charge that they held lowered the least energy at some Fermi level by over 0.1 eV in 11, in r²SCAN's first supercell. The median of those falls was 0.4 eV (17% of the gap), and the largest 1.9 eV. Counting unstable charges too, 27 of 424 states fell by over 0.1 eV. This record's values include no such further random structures.", "To scale any error here, 0.1 eV is 3.6% of this crystal's gap in HSE06. The tests and other runs of ours that the methods' notes cite mostly used earlier builds of the programs."], "on r²SCAN+rVV10": ["Aligned by the mean electrostatic potential, HSE06's valence-band top lies 0.29 eV below r²SCAN+rVV10's, and its conduction-band bottom 0.06 eV above r²SCAN+rVV10's, whose gap is 2.40 eV with the supercell's settings. Unless it is said below, a deep level stays put while those edges move, so its depth changes by that edge's shift.", "With r²SCAN+rVV10, VASP also relaxed the states that are stable or nearly so in a larger supercell, of 96 atoms whose images lie 15.8 Å apart, and corrected them likewise. That changed their energies by −0.01 eV at +2, −0.01 eV at +1, −0.02 eV at 0 and −0.04 eV at −1. The results include those changes, while the structures and the relaxation that follows a capture are the first cell's. Any other charge takes the change of the nearest one that was repeated. Counting from the valence-band top, the first cell alone gave (+2/+1) at 0.69 eV; (+1/0) at 1.14 eV.", "No negative state was found to be stable in the gap (though the crossing (0/−1) lies only 0.13 eV inside the conduction band).", "At a charge of +2, it has 4 Te at 2.65 Å, where Mg had 4 Te at 2.79 Å. At a charge of +1, with one unpaired electron and 89% of the atoms' spin on one Ge and four Te, it has 4 Te at 2.76 Å, where Mg had 4 Te at 2.79 Å. At a charge of 0, it has 4 Te at 2.87 Å, where Mg had 4 Te at 2.79 Å.", "At a charge of −2 it or the atoms near it can rearrange, but the best such structure that was found misses being stable by 0.57 eV where it comes nearest: it has 3 Te at 2.91 to 2.96 Å and 2 Mg at 2.96 to 3.02 Å, where Mg had 4 Te at 2.79 Å (of which 1 Te is now 3.62 Å away), and lies 1.0 Å off the site, and 2 Mg atoms have moved 0.8 Å towards the defect's site.", "These energies put the crystal 1 meV per atom above its competing phases of other formulas, which is within the functional's error, so it is taken as level with them, which narrows the chemical potentials' range or fixes them.", "At a charge of +1 the defect can capture an electron from the conduction-band bottom, which frees 1.62 eV. The atoms then move, by 3.5 amu^½ Å in mass-weighted distance, and give 0.35 eV to phonons, so the emission peaks at 1.27 eV. Of that relaxation, 0.09 eV is the correction for the cell's size, mostly for the ions' polarisation beyond it. The motion and its forces are only those within the cell. By the forces that set off that motion, the phonons' mean energy is 20 meV, and so the Huang–Rhys factor is 18. That makes the band 0.20 eV wide at half its height in the cold, and 0.32 eV at 300 K. The two states' parabolas cross 1.1 eV up, which is the classical barrier to capture without light. Any error in HSE06's gap passes into these energies. Stiff modes rule the phonons' mean energy, so the Huang–Rhys factor is a lower bound. In our tests of an earlier version of this method in GaN, emission peaks were 0.15 to 0.9 eV too low, or 4 to 26% of its gap.", "With the Fermi level at the valence-band top, the formation energy is 10.63 eV at a charge of −3. By these runs that charge is never stable, and in a larger cell the defect may not keep it.", "With the Fermi level less than 0.43 eV above the valence-band top its energy is below zero, so it would form until it had pushed the Fermi level back.", "HSE06 often makes so wide a gap too narrow, by a few tenths of an eV or, in the widest, by over 2 eV, so levels may lie further from one edge or both than is given, and one just inside the true gap may be missed. The edges' error also passes into the formation energies of charged states, and of those with a shallow or localised carrier.", "The chemical potentials rest on energies at 0 K in r²SCAN+rVV10, by our DFT code, of the elements, the host and any competing phases, each relaxed within its symmetry and searched for lower magnetic states in small cells. Those phases were picked from lists of known and predicted crystals by earlier calculations and learned potentials' estimates, so one may have been missed. Unmeasured cells that seem to be only the host with a little of the guest weren't counted.", "The formation energy depends only on the difference between the two chemical potentials, and other pairs may give the same."], "on HSE06": ["Our DFT code then relaxed the perfect cell and six of the defect's structures in HSE06, on the same lattice but without dispersion forces. The perfect cell's atoms hardly moved. The valence-band top and the gap of 2.75 eV are HSE06's by our DFT code for the crystal's own cell, whose atoms were relaxed likewise, but on a k-mesh and with its symmetry kept. That hardly changed the gap.", "At each structure's end our DFT code searched for a lower electronic state, with the net spin free. The atoms were held in that search, so it can miss a state that is lower only once they have moved. For the states that count it found none more than 0.03 eV lower.", "With r²SCAN+rVV10, VASP also relaxed the states that are stable or nearly so in a larger supercell, of 96 atoms whose images lie 15.8 Å apart, and corrected them likewise. That changed their energies by −0.01 eV at +2, −0.01 eV at +1, −0.02 eV at 0 and −0.04 eV at −1. HSE06 wasn't run in that cell, and its energies at those charges are given the same changes. Any other charge takes the change of the nearest one that was repeated.", "As the Fermi level rises through the gap, the defect's charge goes from +2 to +1, then 0. (+2/+1) lies 0.76 eV above the valence-band top and 2.00 eV below the conduction-band bottom. (+1/0) lies 1.10 eV above the valence-band top and 1.66 eV below the conduction-band bottom. No negative state was found to be stable in the gap (though the crossing (0/−1) lies only 0.17 eV inside the conduction band).", "Counting from the valence-band top, the study from r²SCAN+rVV10's energies, in the same gap, has (+2/+1) at 0.68 eV; (+1/0) at 1.14 eV.", "At a charge of +2, it has 4 Te at 2.62 Å, where Mg had 4 Te at 2.79 Å. At a charge of +1, with one unpaired electron and 80% of the atoms' spin on four Te and one Ge, it has 4 Te at 2.76 Å, where Mg had 4 Te at 2.79 Å. At a charge of 0, it has 4 Te at 2.89 Å, where Mg had 4 Te at 2.79 Å.", "At a charge of −2 it can rearrange, but the best such structure that was found misses being stable by 0.57 eV where it comes nearest: it has 3 Te at 2.91 to 2.96 Å and 2 Mg at 2.96 to 3.02 Å, where Mg had 4 Te at 2.79 Å (of which 1 Te is now 3.62 Å away), and lies 1.0 Å off the site, and 2 Mg atoms have moved 0.8 Å towards the defect's site.", "The defect's own relaxation in HSE06 gained 0.01 eV at +2, 0.00 eV at +1, 0.00 eV at 0, 0.02 eV at −1, 0.00 eV at −2 and 0.01 eV at −3.", "At a charge of +1 the defect can capture an electron from the conduction-band bottom, which frees 1.66 eV. The atoms then move, by 3.9 amu^½ Å in mass-weighted distance, and give 0.35 eV to phonons, so the emission peaks at 1.30 eV. Of that relaxation, 0.09 eV is the correction for the cell's size, mostly for the ions' polarisation beyond it. The motion and its forces are only those within the cell. By the forces that set off that motion, the phonons' mean energy is 20 meV, and so the Huang–Rhys factor is 18. That makes the band 0.20 eV wide at half its height in the cold, and 0.33 eV at 300 K. The two states' parabolas cross 1.2 eV up, which is the classical barrier to capture without light. Any error in HSE06's gap passes into these energies. Stiff modes rule the phonons' mean energy, so the Huang–Rhys factor is a lower bound. This hybrid's light, as it's calculated here, wasn't checked against measurement.", "HSE06 often makes so wide a gap too narrow, by a few tenths of an eV or, in the widest, by over 2 eV, so levels may lie further from one edge or both than is given, and one just inside the true gap may be missed."], "on DD-RSH-CAM": ["Our DFT code then relaxed the perfect cell and seven of the defect's structures in DD-RSH-CAM, on the same lattice but without dispersion forces. The perfect cell's atoms moved by up to 0.01 Å, which gained 0.00 eV, and the defect's structures were given the same moves beforehand. The valence-band top and the gap of 3.36 eV are DD-RSH-CAM's by our DFT code for the crystal's own cell, whose atoms were relaxed likewise, but on a k-mesh and with its symmetry kept. That narrowed the gap by 0.01 eV. DD-RSH-CAM's share of exact exchange falls from 100% at short range to 18% at long range, which is the inverse of the crystal's electronic permittivity, and is half way between at 0.4 Å.", "At each structure's end our DFT code searched for a lower electronic state, with the net spin free. The atoms were held in that search, so it can miss a state that is lower only once they have moved. For the states that count it found none more than 0.03 eV lower.", "With r²SCAN+rVV10, VASP also relaxed the states that are stable or nearly so in a larger supercell, of 96 atoms whose images lie 15.8 Å apart, and corrected them likewise. That changed their energies by −0.01 eV at +2, −0.01 eV at +1, −0.02 eV at 0 and −0.04 eV at −1. DD-RSH-CAM wasn't run in that cell, and its energies at those charges are given the same changes. Any other charge takes the change of the nearest one that was repeated.", "As the Fermi level rises through the gap, the defect's charge goes from +2 to +1, then 0, then −1. (+2/+1) lies 1.12 eV above the valence-band top and 2.24 eV below the conduction-band bottom. (+1/0) lies 1.44 eV above the valence-band top and 1.91 eV below the conduction-band bottom. (0/−1) lies 3.24 eV above the valence-band top and 0.12 eV below the conduction-band bottom.", "Counting from the valence-band top, the study from r²SCAN+rVV10's energies, in HSE06's gap of 2.8 eV, has (+2/+1) at 0.68 eV; (+1/0) at 1.14 eV. That puts (+2/+1) 2.07 eV and (+1/0) 1.62 eV below HSE06's conduction-band bottom.", "At a charge of +2, it has 4 Te at 2.61 Å, where Mg had 4 Te at 2.78 Å. At a charge of +1, with one unpaired electron and 80% of the atoms' spin on four Te and one Ge, it has 4 Te at 2.76 Å, where Mg had 4 Te at 2.78 Å. At a charge of 0, it has 4 Te at 2.90 Å, where Mg had 4 Te at 2.78 Å. At a charge of −1, with one unpaired electron and 55% of the atoms' spin on one Ge, it has 3 Te at 2.88 Å and 2 Mg at 3.41 Å, where Mg had 4 Te at 2.78 Å (of which 1 Te is now 3.83 Å away), and lies 1.3 Å off the site.", "At a charge of −2 it can rearrange, but the best such structure that was found misses being stable by 0.15 eV where it comes nearest: it has 3 Te at 2.92 to 2.96 Å and 2 Mg at 2.98 to 3.04 Å, where Mg had 4 Te at 2.78 Å (of which 1 Te is now 3.64 Å away), and lies 1.0 Å off the site, and 2 Mg atoms have moved 0.8 Å towards the defect's site.", "The defect's own relaxation in DD-RSH-CAM gained 0.01 eV at +2, 0.00 eV at +1, 0.00 eV at 0, 0.02 eV at −1, 0.01 eV at −2 and 0.02 eV at −3.", "At a charge of +1 the defect can capture an electron from the conduction-band bottom, which frees 1.91 eV. The atoms then move, by 4.0 amu^½ Å in mass-weighted distance, and give 0.37 eV to phonons, so the emission peaks at 1.54 eV. Of that relaxation, 0.09 eV is the correction for the cell's size, mostly for the ions' polarisation beyond it. The motion and its forces are only those within the cell. By the forces that set off that motion, the phonons' mean energy is 20 meV, and so the Huang–Rhys factor is 19. That makes the band 0.20 eV wide at half its height in the cold, and 0.33 eV at 300 K. The two states' parabolas cross 1.6 eV up, which is the classical barrier to capture without light. Any error in DD-RSH-CAM's gap passes into these energies. Stiff modes rule the phonons' mean energy, so the Huang–Rhys factor is a lower bound. This hybrid's light, as it's calculated here, wasn't checked against measurement."]}, "run_times": ["HSE06 single point, with a search for lower states, in our DFT code, 2 runs (48 atoms): 160 to 205 s each on 8 vCPUs (AMD EPYC, Intel Xeon).", "HSE06 relaxation, with a search for lower states, in our DFT code, 7 runs (48 atoms): 78 to 942 s each on 8 vCPUs (AMD EPYC, Intel Xeon).", "HSE06 band edges of the host in our DFT code (8 atoms): 6 s on 16 vCPUs (AMD EPYC).", "HSE06 relaxation of the host's own cell in our DFT code (8 atoms): 12 s on 8 vCPUs (Intel Xeon).", "HSE06 band edges of the host in our DFT code (8 atoms): 13 s on 8 vCPUs (Intel Xeon).", "DD-RSH-CAM single point, with a search for lower states, in our DFT code, 2 runs (48 atoms): 216 to 350 s each on 8 vCPUs (AMD EPYC, Intel Xeon).", "DD-RSH-CAM relaxation, with a search for lower states, in our DFT code, 8 runs (48 atoms): 153 to 870 s each on 8 vCPUs (AMD EPYC, Intel Xeon).", "DD-RSH-CAM band edges of the host in our DFT code (8 atoms): 9 s on 16 vCPUs (AMD EPYC).", "DD-RSH-CAM relaxation of the host's own cell in our DFT code (8 atoms): 51 s on 8 vCPUs (Intel Xeon).", "DD-RSH-CAM band edges of the host in our DFT code (8 atoms): 52 s on 8 vCPUs (Intel Xeon).", "HSE06 single point of a reference in our DFT code, 2 runs (2 atoms): 16 to 17 s each on 8 vCPUs (AMD EPYC).", "r²SCAN+rVV10 single point, with a search for lower states, in our DFT code, 4 runs (48 atoms): 113 to 226 s each on 8 vCPUs (Intel Xeon).", "r²SCAN+rVV10 single point of a reference in our DFT code, 2 runs (2 atoms): 4 to 8 s each on 8 vCPUs (AMD EPYC, Intel Xeon).", "G₀W₀ of the host in our DFT code (8 atoms): 9 s on 16 vCPUs (AMD EPYC).", "G₀W₀ of a doped supercell in our DFT code, 2 runs (48 atoms): 165 to 725 s each on 16 vCPUs (Intel Xeon)."]}